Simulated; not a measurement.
{"formula": "PbTiO3", "space_group": "P4mm", "property": "a dopant's or impurity's charge states, levels and formation energy", "of": {"defect": "Y on Pb's site"}, "series": ["Guests on Pb's site in PbTiO3 (P4mm)", "Y on Pb's site in different crystals"], "results": {"r²SCAN": {"method": {"name": "r²SCAN supercell at one k-point, searched from several starting structures in PBEsol, corrected for its size, and set against HSE06's band edges, with the energies of the states that are stable or nearly so from a larger supercell of 115 atoms", "program": "VASP 6.6.1 for the supercells and the alignment of the band edges, and our DFT code for the host's permittivities, gap in HSE06 and competing phases, with our own scripts for the search, the relaxations and the size correction", "known_error": "As it's run here, 16 levels of single donors were 0.12 eV from measured ones on average, or 39% of their mean depth. It gave no value for 4 more, which may be the harder ones. The tests of the method as it's run here weren't blind: the calculation, and our rules for which values count, were refined after results on those cases had been seen, though nothing was fitted to them. With earlier builds and no larger supercell, a blind test missed our pass mark on 20 donors, whose depths were 0.15 eV from measured ones on average (75% of the mean depth). Formation energies were checked only for 8 interstitial 3d metals in Si, and were 0.43 eV (16%) from measured ones on average, and mostly too low.", "formation_energies": "They are VASP's, all shifted by under 0.01 eV, which is our DFT code's difference from it on single points at a charge of +1, each with its own elements. That is because VASP's PAW files here are lighter."}, "values": {"host_band_gap_in_HSE06_eV": 3.06, "stable_charges": [1, 0], "further_charges_may_be_stable": true, "transition_levels": [{"charges": "+1/0", "rests_on": "the carrier's orbital in the distorted cell without it, which avoids self-interaction", "above_valence_band_eV": 2.96, "below_conduction_band_eV": 0.09}], "formation_energy_with_fermi_level_at_valence_band_top_eV": {"+1": -1.55, "0": 1.41}, "formation_energy_with_fermi_level_in_mid_gap_eV": -0.03, "growth_for_these_energies": {"favours_the_defect": "most", "chemical_potentials_from_elements_at_0_K_eV": {"Y": -6.07, "Pb": 0.0}, "in_equilibrium_with": ["elemental Pb", "solid PbTi₃O₇ from the Materials Project", "solid Y₂Ti₂O₇ (structure from our own calculations)"]}, "unpaired_electrons": {"+1": 0, "0": 1}}, "bader_charges": {"method": "Bader's partition of r²SCAN's density in our DFT code, on VASP's structures and spins, in units of e. They are usually much smaller than formal charges.", "by_the_cell's_charge": {"+1": {"guest": 2.29, "atom_that_it_replaces": 1.43, "nearest_neighbours": [{"element": "O", "count": 8, "mean_charge": -1.25, "in_the_perfect_crystal": -1.22}]}}}, "second_code": {"method": "Our DFT code repeated the stable states in r²SCAN as single points on VASP's structures and spins, with its own PAW files and its own energies of the elements. It then searched each for a lower electronic state, with the spin free and the atoms held. The structures, the band edges, any change in a larger supercell and any hydrogen-like estimate are taken from the first calculation, so those aren't checked. For a localised carrier only the closed shell at its structure was repeated, since its energy is taken from that.", "levels_above_valence_band": {"(+1/0)": {"VASP_eV": 2.96, "dft_eV": 2.99, "difference_as_percent_of_the_gap": 1.0}}, "formation_energy_from_the_elements_in_mid_gap": {"VASP_eV": -6.1, "dft_eV": -6.1, "difference_as_percent": 0.0}, "search_by_charge": {"+1": "It found no state more than 0.05 eV lower."}}}, "HSE06": {"method": {"name": "HSE06 supercell at one k-point, with the atoms relaxed from where r²SCAN left them after a search in PBEsol, and corrected for its size, with r²SCAN's changes of energy in a larger supercell of 115 atoms", "program": "Our DFT code, after the semilocal runs in VASP 6.6.1, with our own scripts for the search, the relaxations and the size correction", "known_error": "As it's run here, 19 levels of single donors were 0.10 eV from measured ones on average, or 32% of their mean depth. It gave no value for 1 more, which may be the harder ones. The tests of the method as it's run here weren't blind: the calculation, and our rules for which values count, were refined after results on those cases had been seen, though nothing was fitted to them. With an earlier build of VASP, no larger supercell and the atoms held, a blind test missed our pass mark on 20 donors, whose depths were 0.13 eV from measured ones on average (59% of the mean depth)."}, "values": {"host_band_gap_eV": 3.12, "stable_charges": [1, 0], "further_charges_may_be_stable": true, "transition_levels": [{"charges": "+1/0", "above_valence_band_eV": 2.85, "below_conduction_band_eV": 0.27}], "capture_of_a_carrier": {"charge_before": 0, "captures": "hole", "zero_phonon_line_eV": 2.85, "relaxation_energy_eV": 0.86, "mean_phonon_energy_meV": 79, "huang_rhys_factor": 10.9, "classical_barrier_to_nonradiative_capture_eV": 1.14, "emission_peak_if_radiative_eV": 1.99, "emission_width_at_300_K_eV": 0.64}}}, "DD-RSH-CAM": {"method": {"name": "DD-RSH-CAM supercell at one k-point, with the atoms relaxed from where r²SCAN left them after a search in PBEsol, and corrected for its size, with r²SCAN's changes of energy in a larger supercell of 115 atoms", "program": "Our DFT code, after the semilocal runs in VASP 6.6.1, with our own scripts for the search, the relaxations and the size correction", "known_error": "As it's run here, 20 levels of single donors were 0.15 eV from measured ones on average, or 50% of their mean depth, and mostly too deep. The tests of the method as it's run here weren't blind: the calculation, and our rules for which values count, were refined after results on those cases had been seen, though nothing was fitted to them. With an earlier build of VASP, no larger supercell and the atoms held, a blind test missed our pass mark on 17 donors, whose depths were 0.19 eV from measured ones on average (79% of the mean depth)."}, "values": {"host_band_gap_eV": 3.86, "stable_charges": [1, 0], "further_charges_may_be_stable": true, "transition_levels": [{"charges": "+1/0", "above_valence_band_eV": 2.91, "below_conduction_band_eV": 0.95}], "capture_of_a_carrier": {"charge_before": 0, "captures": "hole", "zero_phonon_line_eV": 2.91, "relaxation_energy_eV": 1.07, "mean_phonon_energy_meV": 78, "huang_rhys_factor": 13.8, "classical_barrier_to_nonradiative_capture_eV": 0.79, "emission_peak_if_radiative_eV": 1.83, "emission_width_at_300_K_eV": 0.71}}}}, "agreement": "The functionals r²SCAN, HSE06 and DD-RSH-CAM agree that this defect can turn positive (a donor level), and that it is stable at a charge of +1 and 0. A level counts here however deep it is, and needn't dope the crystal. Further charges may be stable in each. The one level that can be compared is (+1/0): r²SCAN, HSE06 and DD-RSH-CAM put it 97%, 91% and 75% of the way up their gaps, and differ by 22% of the gap. These results aren't independent: the hybrids start from r²SCAN's structures and spins, or from each other's, and try no other charge, and r²SCAN takes HSE06's band edges.", "formation_energy_from_the_elements_in_mid_gap": {"about": "The guest comes from its element at 0 K, and any atom that it replaces returns to its own, so no compound limits their chemical potentials. The Fermi level is in the middle of HSE06's gap, and each method has its own lowest charge there. The elements have r²SCAN's structures and magnetic orders in each method, but for weak moments and moves worth under 0.05 eV, and any change that r²SCAN found in a larger supercell is added in each. Unless it's noted otherwise, the r²SCAN and rev-vdW-DF2 values are VASP's, shifted by our DFT code's difference from it on single points in r²SCAN. The HSE06 value comes from the same code and supercells as its levels, with no dispersion forces. The rev-vdW-DF2 value comes from single points in VASP on r²SCAN's structures and spins, at each charge within 0.5 eV of the lowest in r²SCAN. HSE06's and rev-vdW-DF2's formation energies haven't been checked against measurements. HSE06's value rests on elemental Y, and a hybrid is poorly suited to a metal with partly filled d bands.", "r²SCAN": {"program": "VASP, shifted towards our DFT code", "charge": 1, "energy_eV": -6.1}, "HSE06": {"program": "our DFT code", "charge": 1, "energy_eV": -6.32, "by_charge_with_fermi_level_at_valence_band_top_eV": {"+1": -7.87, "0": -5.02}}, "rev-vdW-DF2": {"program": "VASP, shifted towards our DFT code", "charge": 1, "energy_eV": -5.73}, "agreement": {"on_the_sign": "they agree", "spread_eV": 0.59, "spread_as_percent_of_the_mean_size": 10}}, "explaining_quantities": {"about": "These are for the first supercell, and the charges that came out stable, except those whose energy is only an estimate. Each functional relaxes from the last one's structure, and stops once it's predicted to gain under 8 meV more (16 in r²SCAN, after its first step), so distances may be a few hundredths of an Å off its own minimum, or still the last one's. One k-point can split bonds that should be equal, by as much as 6% for a soft centre in a narrow gap, and so a splitting of that size doesn't show a real distortion. A guest's move off its site may be false too. Orbitals are Kohn–Sham ones at the supercell's one k-point, which misses the band edges, and count from that functional's own valence-band top with no correction for the cell's charge, so they aren't transition levels. The nearest atoms needn't all be bonded.", "host_band_edges_on_r²SCAN's_structure_with_the_mean_potentials_aligned": {"r²SCAN": {"valence_band_top_eV": 0.0, "conduction_band_bottom_eV": 2.14}, "HSE06": {"valence_band_top_eV": -0.37, "conduction_band_bottom_eV": 2.69}}, "host_static_permittivity_in_r²SCAN_principal_values": [16.8, 52.2, 52.2], "r²SCAN": {"moments_and_shares": "within VASP's atomic spheres", "nearest_atoms_of_the_replaced_atom_Å": {"O": [2.49, 2.48, 2.49, 2.49, 2.8, 2.8, 2.81, 2.81]}, "by_charge": {"+1": {"no_atom_moved_in_this_functional": true, "nearest_atoms_Å": {"O": [2.34, 2.34, 2.34, 2.35, 2.47, 2.5, 2.5, 2.51]}, "guest_off_its_site_Å": 0.17, "largest_move_of_a_host_atom_Å": 0.43, "the_cell's_moment_μB": 0, "highest_filled_orbital": {"eV": -0.6, "percent_on_the_guest": 0}, "lowest_empty_orbital": {"eV": 2.09, "percent_on_the_guest": 0}}, "0": {"nearest_atoms_Å": {"O": [2.32, 2.32, 2.33, 2.33, 2.48, 2.51, 2.51, 2.53]}, "guest_off_its_site_Å": 0.21, "largest_move_of_a_host_atom_Å": 0.43, "percent_of_the_trapped_carrier_on_the_guest": 0}}}, "HSE06": {"moments_and_shares": "Hirshfeld's and Voronoi's, in our DFT code", "nearest_atoms_of_the_replaced_atom_Å": {"O": [2.46, 2.46, 2.46, 2.46, 2.82, 2.82, 2.82, 2.82]}, "by_charge": {"+1": {"nearest_atoms_Å": {"O": [2.32, 2.32, 2.32, 2.33, 2.49, 2.52, 2.52, 2.53]}, "guest_off_its_site_Å": 0.15, "largest_move_of_a_host_atom_Å": 0.42, "the_cell's_moment_μB": 0, "highest_filled_orbital": {"eV": -0.63, "percent_on_the_guest": 0}, "lowest_empty_orbital": {"eV": 3.11, "percent_on_the_guest": 0}}, "0": {"nearest_atoms_Å": {"O": [2.31, 2.31, 2.31, 2.32, 2.5, 2.53, 2.53, 2.54]}, "guest_off_its_site_Å": 0.19, "largest_move_of_a_host_atom_Å": 0.43, "the_cell's_moment_μB": 1, "moment_on_the_guest_μB": 0.01, "highest_filled_orbital": {"eV": 2.03, "percent_on_the_guest": 0}, "lowest_empty_orbital": {"eV": 3.23, "percent_on_the_guest": 0}}}}, "DD-RSH-CAM": {"moments_and_shares": "Hirshfeld's and Voronoi's, in our DFT code", "nearest_atoms_of_the_replaced_atom_Å": {"O": [2.45, 2.45, 2.45, 2.45, 2.83, 2.83, 2.83, 2.83]}, "by_charge": {"+1": {"nearest_atoms_Å": {"O": [2.31, 2.31, 2.32, 2.32, 2.49, 2.52, 2.52, 2.53]}, "guest_off_its_site_Å": 0.14, "largest_move_of_a_host_atom_Å": 0.43, "the_cell's_moment_μB": 0, "highest_filled_orbital": {"eV": -0.62, "percent_on_the_guest": 0}, "lowest_empty_orbital": {"eV": 3.85, "percent_on_the_guest": 0}}, "0": {"nearest_atoms_Å": {"O": [2.3, 2.31, 2.31, 2.32, 2.5, 2.53, 2.53, 2.53]}, "guest_off_its_site_Å": 0.17, "largest_move_of_a_host_atom_Å": 0.43, "the_cell's_moment_μB": 1, "moment_on_the_guest_μB": 0.01, "highest_filled_orbital": {"eV": 1.21, "percent_on_the_guest": 0}, "lowest_empty_orbital": {"eV": 3.94, "percent_on_the_guest": 0}}}}}, "structure": {"host": {"relaxed_in": "r²SCAN", "relaxed_by": "our DFT code", "cell": {"a": 3.842, "c": 4.483}, "sites": [["Pb", "1a", 0, 0, 0], ["Ti", "1b", 0.5, 0.5, 0.4515], ["O", "1b", 0.5, 0.5, 0.8398], ["O", "2c", 0.5, 0, 0.3487]], "starting_structure": "a measured one from the Crystallography Open Database"}, "defect_in_r²SCAN": {"supercell_vectors_Å": [[7.685, -3.842, 4.483], [3.842, 7.685, -4.483], [-3.842, 7.685, 4.483]], "the_16_nearest_atoms_from_the_guest_by_charge_Å": {"+1": [["O", -1.87, 0.01, 1.41], ["O", 1.87, -0.01, 1.41], ["O", 0.0, 1.88, 1.4], ["O", 0.0, -1.87, 1.42], ["O", -1.61, -1.62, -0.93], ["O", 1.65, 1.65, -0.9], ["O", 1.65, -1.65, -0.91], ["O", -1.63, 1.66, -0.93], ["Ti", 1.92, 1.92, 1.87], ["Ti", -1.91, 1.94, 1.9], ["Ti", -1.92, -1.92, 1.92], ["Ti", 1.93, -1.91, 1.91], ["O", 1.9, 0.01, -3.2], ["Ti", -1.85, -1.85, -2.67], ["O", -1.89, 0.02, -3.23], ["Ti", 1.89, -1.86, -2.65]], "0": [["O", -0.02, -1.88, 1.37], ["O", 1.9, 0.05, 1.34], ["O", -1.88, 0.0, 1.37], ["O", 0.0, 1.89, 1.37], ["O", -1.59, -1.64, -0.97], ["O", -1.63, 1.64, -0.97], ["O", 1.65, 1.63, -0.95], ["O", 1.67, -1.67, -0.92], ["Ti", 1.94, 1.88, 1.83], ["Ti", -1.9, 1.92, 1.86], ["Ti", -1.89, -1.93, 1.87], ["Ti", 1.93, -1.93, 1.95], ["O", 1.9, -0.02, -3.24], ["O", -1.85, -0.02, -3.27], ["Ti", -1.84, -1.87, -2.71], ["Ti", 1.89, 1.86, -2.68]]}}}, "notes": {"on all the methods": ["Charges from +1 to −1 were calculated, in a supercell of 60 atoms whose images lie 9.7 Å apart. There, at one mean-value k-point, away from Γ, VASP relaxed 14 defect structures with PBEsol, and then, with r²SCAN, the best at each charge that the defect held. A relaxation stops, often at its first step in the second functional, once it is predicted to gain under 4 meV more in the first or 8 meV in the second (16 after its first step), and that gain is counted. One that runs out of steps may have up to 50 meV left. The size correction (after Kumagai and Oba) uses a static permittivity of 17 to 52 by axis. Of the structures in PBEsol, 4 began from random distortions, at a charge of +1. Where PBEsol left other forms near the best there, the lowest few were relaxed in r²SCAN too. That stage found no clearly lower state that is counted.", "At a charge of −1 the extra electrons spread widely from each of the search's usual starting structures that settled in PBEsol, whose conduction band lies too low. So four distorted starting structures were relaxed again at a k-point where that band lies 0.40 eV higher. None gave a settled structure with those electrons localised in the gap. A DX centre isn't ruled out.", "Only the nearest neighbours are listed, so longer bonds may be left out.", "Every value leaves out spin–orbit coupling, which in r²SCAN narrows the host's gap by 0.02 eV (1%).", "The host was relaxed with its symmetry kept. On a coarser k-mesh that both codes took, VASP's gap with the supercell's PAW files differs from our DFT code's in HSE06 by −0.065 eV (−2.1%), and in DD-RSH-CAM by −0.062 eV (−1.7%). The conduction-band bottom is set by our DFT code's gap, so depths below it from VASP's cells would change by as much against VASP's own.", "DD-RSH-CAM's share of exact exchange comes from the electronic permittivity in r²SCAN, and wasn't made self-consistent. Fitted to the screening in the random-phase approximation on r²SCAN's bands, its inverse range is 1.40 Å⁻¹.", "The search can still miss a lower structure. In 91 settled defects of a random sample, twelve further random starting structures at each charge that they held lowered the least energy at some Fermi level by over 0.1 eV in 11, in r²SCAN's first supercell. The median of those falls was 0.4 eV (17% of the gap), and the largest 1.9 eV. Counting unstable charges too, 27 of 424 states fell by over 0.1 eV. This record's values include no such further random structures.", "To scale any error here, 0.1 eV is 3.3% of this crystal's gap in HSE06. The tests and other runs of ours that the methods' notes cite mostly used earlier builds of the programs."], "on r²SCAN": ["Aligned by the mean electrostatic potential, HSE06's valence-band top lies 0.37 eV below r²SCAN's, and its conduction-band bottom 0.55 eV above r²SCAN's, whose gap is 2.14 eV with the supercell's settings. Unless it is said below, a deep level stays put while those edges move, so its depth changes by that edge's shift.", "With r²SCAN, VASP also relaxed the states that are stable or nearly so in a larger supercell, of 115 atoms whose images lie 12.2 Å apart, and corrected them likewise. That changed their energies by −0.10 eV at +1 and −0.09 eV at 0 with the electron trapped. The results include those changes, while the structures are the first cell's. Any other charge takes the change of the nearest one that was repeated without a trapped carrier. Counting from the valence-band top, the first cell alone gave (+1/0) at 2.95 eV.", "At the level (+1/0) the electron is localised on a single Ti (one with 5 O neighbours), though it is at the point of spreading. Its energy is taken from the orbital that it fills, in the distorted cell with that orbital empty, since r²SCAN would spread it out, and moves with the conduction-band bottom from r²SCAN to HSE06. It isn't known whether the defect can turn negative, since no starting structure put a second electron into the first one's distortion.", "At a charge of +1, it has 8 O at 2.34 to 2.51 Å, where Pb had 8 O at 2.48 to 2.81 Å. At a charge of 0 the defect has the localised electron. 68% of its orbital is on one Ti. The Ti's 5 bonds to O, of 1.76 to 1.99 Å, lengthen by between 0.04 and 0.11 Å.", "These further numbers aren't settled. The distortion that traps the electron costs 0.92 eV, so that its light would peak at 2.04 eV.", "O₂ is taken as no richer than at 1000 K and 1 bar, and all else is at 0 K. With the Fermi level less than 1.55 eV above the valence-band top its energy is below zero, so it would form until it had pushed the Fermi level back.", "Where Y has a partly filled d shell, its levels are less sure, since r²SCAN misplaces such a shell. In such a compound of Pb and Ti, HSE06's gap may be too wide as well as too narrow, and the levels' depths err with it. The edges' error also passes into the formation energies of charged states, and of those with a shallow or localised carrier.", "The chemical potentials rest on energies at 0 K in r²SCAN, by our DFT code, of the elements, the host and any competing phases, each relaxed within its symmetry and searched for lower magnetic states in small cells. Those phases were picked from lists of known and predicted crystals by earlier calculations and learned potentials' estimates, so one may have been missed. Unmeasured cells that seem to be only the host with a little of the guest weren't counted."], "on HSE06": ["Our DFT code then relaxed the perfect cell and two of the defect's structures in HSE06, on the same lattice. The perfect cell's atoms moved by up to 0.04 Å, which gained 0.22 eV, and the defect's structures were given the same moves beforehand. The valence-band top and the gap of 3.12 eV are HSE06's by our DFT code for the crystal's own cell, whose atoms were relaxed likewise, but on a k-mesh and with its symmetry kept. That widened the gap by 0.06 eV.", "At each structure's end our DFT code searched for a lower electronic state, with the net spin free. The atoms were held in that search, so it can miss a state that is lower only once they have moved. For the states that count it found none more than 0.03 eV lower.", "With r²SCAN, VASP also relaxed the states that are stable or nearly so in a larger supercell, of 115 atoms whose images lie 12.2 Å apart, and corrected them likewise. That changed their energies by −0.10 eV at +1 and −0.09 eV at 0. HSE06 wasn't run in that cell, and its energies at those charges are given the same changes. Any other charge takes the change of the nearest one that was repeated without a trapped carrier. Where its own electron is spread and not trapped, that state takes the change of the one without it.", "As the Fermi level rises through the gap, the defect's charge goes from +1 to 0. (+1/0) lies 2.85 eV above the valence-band top and 0.27 eV below the conduction-band bottom. No negative state was found to be stable in the gap (but no starting structure put a second electron into the first one's distortion).", "Counting from the valence-band top, the study from r²SCAN's energies, in HSE06's gap of 3.06 eV on r²SCAN's structure, has (+1/0) at 2.96 eV. That study's energy at a charge of 0 isn't plain r²SCAN's, whose self-interaction tends to spread a carrier. The trapped electron's energy is taken from its orbital, as calculated in the same structure without that carrier.", "At a charge of +1, it has 8 O at 2.32 to 2.53 Å, where Pb had 8 O at 2.45 to 2.83 Å. At a charge of 0, with one unpaired electron and 75% of the atoms' spin on one Ti, it has 8 O at 2.31 to 2.54 Å, where Pb had 8 O at 2.45 to 2.83 Å.", "The defect's own relaxation in HSE06 gained 0.01 eV at +1 and 0.08 eV at 0.", "At a charge of 0 the defect can capture a hole from the valence-band top, which frees 2.85 eV. The atoms then move, by 1.7 amu^½ Å in mass-weighted distance, and give 0.86 eV to phonons, so the emission peaks at 1.99 eV. Of that relaxation, 0.27 eV is the correction for the cell's size, mostly for the ions' polarisation beyond it. The motion and its forces are only those within the cell. By the forces that set off that motion, the phonons' mean energy is 79 meV, and so the Huang–Rhys factor is 11. That makes the band 0.61 eV wide at half its height in the cold, and 0.64 eV at 300 K. The two states' parabolas cross 1.1 eV up, which is the classical barrier to capture without light. Any error in HSE06's gap passes into these energies. Stiff modes rule the phonons' mean energy, so the Huang–Rhys factor is a lower bound. This hybrid's light, as it's calculated here, wasn't checked against measurement.", "In such a compound of Pb and Ti, HSE06's gap may be too wide as well as too narrow, and the levels' depths err with it."], "on DD-RSH-CAM": ["Our DFT code then relaxed the perfect cell and two of the defect's structures in DD-RSH-CAM, on the same lattice. The perfect cell's atoms moved by up to 0.05 Å, which gained 0.43 eV, and the defect's structures were given the same moves beforehand. The valence-band top and the gap of 3.86 eV are DD-RSH-CAM's by our DFT code for the crystal's own cell, whose atoms were relaxed likewise, but on a k-mesh and with its symmetry kept. That widened the gap by 0.10 eV. DD-RSH-CAM's share of exact exchange falls from 100% at short range to 17% at long range, which is the inverse of the crystal's electronic permittivity, and is half way between at 0.3 Å. Where a band edge is made of d levels whose shell isn't full, DD-RSH-CAM's gap can be far too wide: by 1 to 3 eV in the monoxides from MnO to NiO (Liu et al., 2020, J. Phys.: Condens. Matter 32, 015502). In our tests it is 0.7 eV too wide in TiO₂, whose shell is empty, and in LiCoO₂, whose cobalt has no moment, it is 6.5 eV where HSE06 gives 4.2.", "At each structure's end our DFT code searched for a lower electronic state, with the net spin free. The atoms were held in that search, so it can miss a state that is lower only once they have moved. For the states that count it found none more than 0.03 eV lower.", "With r²SCAN, VASP also relaxed the states that are stable or nearly so in a larger supercell, of 115 atoms whose images lie 12.2 Å apart, and corrected them likewise. That changed their energies by −0.10 eV at +1 and −0.09 eV at 0. DD-RSH-CAM wasn't run in that cell, and its energies at those charges are given the same changes. Any other charge takes the change of the nearest one that was repeated without a trapped carrier. Where its own electron is spread and not trapped, that state takes the change of the one without it.", "As the Fermi level rises through the gap, the defect's charge goes from +1 to 0. (+1/0) lies 2.91 eV above the valence-band top and 0.95 eV below the conduction-band bottom. No negative state was found to be stable in the gap (but no starting structure put a second electron into the first one's distortion).", "Counting from the valence-band top, the study from r²SCAN's energies, in HSE06's gap of 3.1 eV, has (+1/0) at 2.96 eV. That puts (+1/0) 0.09 eV below HSE06's conduction-band bottom. That study's energy at a charge of 0 isn't plain r²SCAN's, whose self-interaction tends to spread a carrier. The trapped electron's energy is taken from its orbital, as calculated in the same structure without that carrier.", "At a charge of +1, it has 8 O at 2.31 to 2.53 Å, where Pb had 8 O at 2.44 to 2.84 Å. At a charge of 0, with one unpaired electron and 83% of the atoms' spin on one Ti, it has 8 O at 2.30 to 2.53 Å, where Pb had 8 O at 2.44 to 2.84 Å.", "The defect's own relaxation in DD-RSH-CAM gained 0.01 eV at +1 and 0.14 eV at 0.", "At a charge of 0 the defect can capture a hole from the valence-band top, which frees 2.91 eV. The atoms then move, by 1.9 amu^½ Å in mass-weighted distance, and give 1.07 eV to phonons, so the emission peaks at 1.83 eV. Of that relaxation, 0.27 eV is the correction for the cell's size, mostly for the ions' polarisation beyond it. The motion and its forces are only those within the cell. By the forces that set off that motion, the phonons' mean energy is 78 meV, and so the Huang–Rhys factor is 14. That makes the band 0.68 eV wide at half its height in the cold, and 0.71 eV at 300 K. The two states' parabolas cross 0.79 eV up, which is the classical barrier to capture without light. Any error in DD-RSH-CAM's gap passes into these energies. Stiff modes rule the phonons' mean energy, so the Huang–Rhys factor is a lower bound. This hybrid's light, as it's calculated here, wasn't checked against measurement."]}, "run_times": ["HSE06 single point, with a search for lower states, in our DFT code, 2 runs (60 atoms): 93 to 646 s each on 8 vCPUs (AMD EPYC, Intel Xeon).", "HSE06 relaxation, with a search for lower states, in our DFT code, 3 runs (60 atoms): 222 to 982 s each on 8 vCPUs (AMD EPYC, Intel Xeon).", "HSE06 band edges of the host in our DFT code (5 atoms): 8 s on 16 vCPUs (AMD EPYC).", "HSE06 relaxation of the host's own cell in our DFT code (5 atoms): 46 s on 8 vCPUs (Intel Xeon).", "HSE06 band edges of the host in our DFT code (5 atoms): 23 s on 8 vCPUs (Intel Xeon).", "DD-RSH-CAM single point, with a search for lower states, in our DFT code, 2 runs (60 atoms): 164 to 418 s each on 8 vCPUs (AMD EPYC, Intel Xeon).", "DD-RSH-CAM relaxation, with a search for lower states, in our DFT code, 3 runs (60 atoms): 459 to 1,392 s each on 8 vCPUs (AMD EPYC, Intel Xeon).", "DD-RSH-CAM band edges of the host in our DFT code (5 atoms): 13 s on 16 vCPUs (AMD EPYC).", "DD-RSH-CAM relaxation of the host's own cell in our DFT code (5 atoms): 74 s on 8 vCPUs (Intel Xeon).", "DD-RSH-CAM band edges of the host in our DFT code (5 atoms): 29 s on 8 vCPUs (AMD EPYC).", "HSE06 single point of a reference in our DFT code, 2 runs (1 to 2 atoms): 18 to 32 s each on 8 vCPUs (AMD EPYC).", "r²SCAN single point, with a search for lower states, in our DFT code, 3 runs (60 atoms): 53 to 86 s each on 8 vCPUs (Intel Xeon).", "r²SCAN single point of a reference in our DFT code, 2 runs (1 to 2 atoms): 4 to 11 s each on 8 vCPUs (AMD EPYC, Intel Xeon)."]}